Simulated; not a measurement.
{"formula": "CuAt2O6", "space_group": "P2_1", "property": "Bader charges", "method": {"name": "r²SCAN+U (U = 3 eV on Cu), with Bader's analysis of the density", "program": "our DFT code", "known_error": "In our tests on over 100 crystals, our DFT code's and VASP's mean charges of an element differed by 0.01 e in the median, and by about 0.3 e at most, in perchlorates, where our DFT code's match a calculation with all the electrons."}, "notes": ["Sites are numbered by element in the order of the structure's list, and are given only where an element's atoms differ by 0.05 e or more.", "A Bader charge is not an oxidation state: in a salt it's usually smaller, and in an alloy it also counts how the atoms share the space.", "Our own script averages the atoms' charges, and gives any maximum of the density on a bond between two like atoms of a non-metal or metalloid to those atoms.", "The values leave out spin–orbit coupling.", "The remaining notes are on the crystal's structure and ground state.", "Nearly all the compounds of At from which the hull is built are copies of like elements' compounds, so a missing competing phase is likelier than usual.", "Spin–orbit coupling, left out unless a result names it, is strong in At. In our r²SCAN tests it raised four astatides' formation energies by 0.2 eV per At atom, lowered KAtF₄'s by as much, and narrowed the astatides' gaps by up to 0.9 eV.", "In our tests on ten oxides and oxychlorides of divalent Cu, the gap in r²SCAN with a U missed measured ones by 0.4 eV on average, and was from 1.0 too narrow to 0.4 too wide.", "With spin–orbit coupling a gap in r²SCAN+U is usually too narrow, so it needn't be nearer the real one than the gap without.", "r²SCAN+U can choose the wrong magnetic order, or give one to a crystal that really has none."], "caution": "The crystal's structure or ground state is in some doubt; see the notes after the results.", "values": {"mean_charges_e": {"Cu": 1.29, "At": 2.77, "O": -1.14}, "charges_of_unlike_sites_e": {"O1": -1.16, "O2": -1.16, "O3": -1.1, "O4": -1.17, "O5": -1.12, "O6": -1.12}, "mean_basin_volumes_Å3": {"Cu": 9.4, "At": 16.0, "O": 14.1}}, "structure": {"cell": {"a": 5.548, "b": 4.932, "c": 9.233, "beta": 95.85}, "sites": [["Cu", "2a", 0.2177, 0, 0.245], ["At", "2a", 0.26, 0.0282, 0.8986], ["At", "2a", 0.2629, 0.5472, 0.5675], ["O", "2a", 0.0027, 0.7915, 0.6149], ["O", "2a", 0.1026, 0.3121, 0.7609], ["O", "2a", 0.1209, 0.1904, 0.0651], ["O", "2a", 0.3636, 0.8025, 0.4151], ["O", "2a", 0.4375, 0.7332, 0.0784], ["O", "2a", 0.5131, 0.2302, 0.2815]], "relaxed_in": "r²SCAN+U (U = 3 eV on Cu)", "starting_structure": "a guess, made by putting other elements into another crystal's structure, with its cell estimated from like compounds, by learned potentials and a fit to DFT's volumes"}, "ground_state": {"method": "r²SCAN+U", "program": "our DFT code", "energy_above_hull_meV_per_atom": 0, "magnetic_order": "antiferromagnetic"}, "notes_on_the_results": {"notes": ["The remaining notes are on the crystal's structure and ground state.", "The ground state's band edges weren't searched for again with spin–orbit coupling, so its gap with that may be too wide."]}, "run_times": {"this_property": ["Our DFT code, r²SCAN+U single point with Bader charges (36 atoms, 84 k-points, spin-polarised): 4.9 min on 16 vCPUs (Intel Xeon)."]}}